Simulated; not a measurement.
{"formula": "CaIr2Al10", "space_group": "Cmcm", "property": "electric field gradients and quadrupole couplings", "method": {"name": "r²SCAN", "program": "dft", "known_error": "These runs use's own PAW data, which differ from the ground state's."}, "notes": ["The gradients are for atoms at rest. Vzz is the tensor's principal value of largest size. A coupling is the size of eQVzz/h, for the isotope's tabulated quadrupole moment Q (Stone, IAEA, INDC(NDS)-0833, 2021). A site's number counts its element's sites in the structure's order.", "Spin–orbit coupling is left out, which can move the gradients at and beside Ir. In our tests it moved some heavy elements' by next to nothing, and Bi's in Bi₂Se₃ by over half."], "caution": "Some of these results are doubtful; see the notes after them.", "structure": {"cell": {"a": 9.055, "b": 10.251, "c": 9.076}, "sites": [["Ca", "4c", 0, 0.1265, 0.25], ["Ir", "8d", 0.25, 0.25, 0], ["Al", "8e", 0.2225, 0, 0], ["Al", "8f", 0, 0.1581, 0.6018], ["Al", "8f", 0, 0.3789, 0.0531], ["Al", "8g", 0.1479, 0.6279, 0.25], ["Al", "8g", 0.2235, 0.3661, 0.25]], "relaxed_in": "r²SCAN", "starting_structure": "a calculated one from the Alexandria database"}, "values": {"sites": {"Ca": {"Vzz_1e21_V_per_m2": -0.64, "asymmetry": 0.8, "isotope": "43Ca", "quadrupole_coupling_size_MHz": 0.631, "highest_NQR_line_MHz": 0.126}, "Ir": {"Vzz_1e21_V_per_m2": 5.27, "asymmetry": 0.33, "Vzz_axis": "at 17° to its shortest bond (to Al)", "isotope": "191Ir", "quadrupole_coupling_size_MHz": 104, "highest_NQR_line_MHz": 52.9}, "Al1": {"Vzz_1e21_V_per_m2": -3.72, "asymmetry": 0.01, "isotope": "27Al", "quadrupole_coupling_size_MHz": 13.2, "highest_NQR_line_MHz": 3.95}, "Al2": {"Vzz_1e21_V_per_m2": 2.15, "asymmetry": 0.12, "isotope": "27Al", "quadrupole_coupling_size_MHz": 7.61, "highest_NQR_line_MHz": 2.28}, "Al3": {"Vzz_1e21_V_per_m2": 2.48, "asymmetry": 0.08, "isotope": "27Al", "quadrupole_coupling_size_MHz": 8.78, "highest_NQR_line_MHz": 2.63}, "Al4": {"Vzz_1e21_V_per_m2": -0.76, "asymmetry": 0.41, "isotope": "27Al", "quadrupole_coupling_size_MHz": 2.68, "highest_NQR_line_MHz": 0.78}, "Al5": {"Vzz_1e21_V_per_m2": 2.79, "asymmetry": 0.39, "isotope": "27Al", "quadrupole_coupling_size_MHz": 9.88, "highest_NQR_line_MHz": 2.88}}}, "ground_state": {"method": "r²SCAN", "program": "dft", "energy_above_hull_meV_per_atom": 0, "magnetic_order": "none"}, "notes_on_the_results": {"notes": ["By Löwdin's projections in the DFT code, Ir's d orbitals hold 8.18 electrons, and dxy + dx²−y² − (dxz + dyz)/2 − dz² is +0.02, with z along the axis of Vzz. These counts move charge from anions to cations, so they compare only between sites with like neighbours, and to about 0.03 electron. A positive imbalance makes Vzz more positive, but uneven p orbitals, which aren't counted, often outweigh it.", "The gradient at Ir is less sure than the known error says.", "At Ca, Al1, Al2, Al3, Al4 and Al5, a coarser mesh of k-points may change the gradient by up to a quarter, or by 0.04 × 10²¹ V/m² where it is small."]}, "run_times": {"this_property": ["r²SCAN single point with electric field gradients (26 atoms, 256 k-points): 89 s on 4 vCPUs (Intel Xeon).", "r²SCAN single point with electric field gradients on a coarser k-mesh as a check (26 atoms, 128 k-points): 32 s on 4 vCPUs (Intel Xeon).", "r²SCAN single point (26 atoms, 240 k-points): 16 s on 16 vCPUs (AMD EPYC).", "Together these used 12 vCPU-minutes."]}}